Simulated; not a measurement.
{"formula": "ScTaVO6", "space_group": "P4_2nm", "property": "electric field gradients and quadrupole couplings", "method": {"name": "r²SCAN+U (U = 1 eV on V)", "program": "dft", "known_error": "In our tests on 74 crystals, none a known magnet or with a U, 83 quadrupole couplings lay typically 10% from the measured ones, but small ones can be far off, and in four salts with nearly degenerate d orbitals Fe's Mössbauer splittings were mostly 1.6 to 3 times too large."}, "notes": ["The gradients are for atoms at rest. Vzz is the tensor's principal value of largest size. A coupling is the size of eQVzz/h, for the isotope's tabulated quadrupole moment Q (Stone, IAEA, INDC(NDS)-0833, 2021). A site's number counts its element's sites in the structure's order.", "Spin–orbit coupling is left out, which can move the gradients at and beside Ta. In our tests it moved some heavy elements' by next to nothing, and Bi's in Bi₂Se₃ by over half.", "The gradients are those of the magnetic state, whose order, uneven filling of the orbitals or slight distortion can give a site a gradient or an asymmetry that the structure's symmetry forbids. Where it makes a site's atoms differ, the largest is given. An NQR line leaves out the hyperfine field of that order, which would split it.", "The remaining notes are on the crystal's structure and ground state.", "r²SCAN+U can choose the wrong magnetic order, or give one to a crystal that really has none.", "A U can give moments to a compound with one d electron that really has none, as it does the metal SrVO₃, and VO₂, whose ions really pair."], "caution": "Some of these results are doubtful; see the notes after them.", "structure": {"cell": {"a": 4.66, "c": 9.236}, "sites": [["Sc", "2a", 0, 0, 0], ["Ta", "2a", 0, 0, 0.3382], ["V", "2a", 0, 0, 0.6698], ["O", "4c", 0.1871, 0.1871, 0.5052], ["O", "4c", 0.201, 0.201, 0.8274], ["O", "4c", 0.2107, 0.2107, 0.1803]], "relaxed_in": "r²SCAN+U (U = 1 eV on V)", "starting_structure": "a calculated one from the Alexandria database"}, "values": {"sites": {"Sc": {"Vzz_1e21_V_per_m2": 2.87, "asymmetry": 0.78, "isotope": "45Sc", "quadrupole_coupling_size_MHz": 15.2, "highest_NQR_line_MHz": 3.05}, "Ta": {"Vzz_1e21_V_per_m2": 17.4, "asymmetry": 0.17, "isotope": "181Ta", "quadrupole_coupling_size_MHz": 1335, "highest_NQR_line_MHz": 285}, "V": {"Vzz_1e21_V_per_m2": 8.16, "asymmetry": 0.04, "Vzz_axis": "at right angles to c (towards a neighbouring O)", "isotope": "51V", "quadrupole_coupling_size_MHz": 10.3, "highest_NQR_line_MHz": 2.2}, "O1": {"Vzz_1e21_V_per_m2": 2.62, "asymmetry": 0.01, "isotope": "17O", "quadrupole_coupling_size_MHz": 1.62, "highest_NQR_line_MHz": 0.487}, "O2": {"Vzz_1e21_V_per_m2": 3.19, "asymmetry": 0.45, "isotope": "17O", "quadrupole_coupling_size_MHz": 1.98, "highest_NQR_line_MHz": 0.572}, "O3": {"Vzz_1e21_V_per_m2": 3.6, "asymmetry": 0.91, "isotope": "17O", "quadrupole_coupling_size_MHz": 2.23, "highest_NQR_line_MHz": 0.598}}}, "ground_state": {"method": "r²SCAN+U", "program": "dft", "energy_above_hull_meV_per_atom": 50, "magnetic_order": "ferromagnetic"}, "notes_on_the_results": {"notes": ["Among the atoms of V, Vzz lies along 2 different directions.", "By Löwdin's projections, V's d orbitals hold 3.09 electrons, and dxy + dx²−y² − (dxz + dyz)/2 − dz² is +0.63, with z along the axis of Vzz. These counts move charge from anions to cations, so they compare only between sites with like neighbours, and to about 0.03 electron. A positive imbalance makes Vzz more positive, but uneven p orbitals, which aren't counted, often outweigh it.", "Where the asymmetry is near 1, Vzz's sign and axis say little.", "The remaining notes are on the crystal's structure and ground state.", "The electrons with a U may settle in several states, and this is the lowest that a search found in this cell."]}, "run_times": {"this_property": ["r²SCAN+U single point with electric field gradients (18 atoms, 256 k-points, spin-polarised): 23 s on 16 vCPUs (AMD EPYC).", "r²SCAN+U single point (18 atoms, 256 k-points, spin-polarised): 27 s on 16 vCPUs (AMD EPYC).", "Together these used 13 vCPU-minutes."]}}